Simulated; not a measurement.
{"formula": "BaNi2As4", "space_group": "Immm", "property": "optical response and colour of a metal", "method": {"name": "r²SCAN", "program": "dft", "known_error": "In our tests on 21 metals, its reflectance near 633 nm missed the measured one by 4 percentage points in the median, but by 19 to 28 in copper, TiN and AuAl₂, and in an earlier test by 38 in VN."}, "notes": ["The spectrum is that of independent particles, without local fields or spin–orbit coupling. The free electrons' damping isn't calculated, but taken as 0.1 eV. The transitions between bands are smeared by 0.1 eV, and their lifetimes, which would smooth peaks and dips, are left out.", "A reflectance is a flat surface's at normal incidence, and the colour is that of its mirror reflection in daylight. They and ε are means over polarisations. The film is free-standing and has that mean ε, and the sunlight is AM1.5G. The sphere is far smaller than the wavelength, and a value for a range is a mean over photon energy.", "The lowest plasmon is taken as the first energy at which ε₁ rises through zero with an ε₂ under 2, or under 5 if that zero is sharp. The strongest peak of energy loss can lie far higher. Over 8 eV ε₁ often grazes zero, so the plasmon can be many eV wide, and another zero could have counted. Its energy hasn't been tested against measurement."], "values": {"unscreened_plasma_energy_of_free_electrons_eV": 2.95, "least_unscreened_plasma_energy_over_polarisations_eV": 2.38, "polarisation_of_plasmon_and_onset": "along b", "lowest_plasmon_eV": 13.29, "interband_onset_eV": null, "reflectance_percent": {"450 nm": 44, "550 nm": 46, "633 nm": 53, "650 nm": 53}, "permittivity_at_633_nm": {"ε1": -0.68, "ε2": 18}, "interband_ε2": {"0.5 eV": 23, "0.75 eV": 31, "1 eV": 24, "1.25 eV": 23, "1.5 eV": 22, "2 eV": 17, "3 eV": 11, "5 eV": 8.0}, "plasmonic_quality_−ε1/ε2_at_633_nm": 0.04, "colour_CIELAB": {"L*": 74, "a*": 4, "b*": 4, "C*": 6}, "sunlight_absorbed_by_an_opaque_piece_percent": 49, "daylight_through_a_10_nm_film_percent": 31, "width_of_hyperbolic_range_eV": 0.0, "absorption_of_a_small_sphere_in_water_um2_per_um3": {"400 to 700 nm": 19, "700 to 1350 nm": 5.4}, "mean_interband_ε2_from_800_to_2500_nm": 26}, "structure": {"cell": {"a": 6.068, "b": 6.785, "c": 7.157}, "sites": [["Ba", "2a", 0, 0, 0], ["Ni", "4f", 0.2199, 0.5, 0], ["As", "4h", 0, 0.233, 0.5], ["As", "4j", 0.5, 0, 0.2439]], "relaxed_in": "r²SCAN", "starting_structure": "a calculated one from the Alexandria database"}, "ground_state": {"method": "r²SCAN", "program": "dft", "energy_above_hull_meV_per_atom": 53, "magnetic_order": "none"}, "notes_on_the_results": {"notes": ["The free electrons' plasma energy is 2.95 eV (2.4 along a, 3.7 along b and 2.6 along c). The plasmon is given for light polarised along b, where the crystal conducts best. That polarisation's ε₁ first rises through zero at 0.66 eV, but with an ε₂ of 30 that is too damped to count as a plasmon. The lowest zero that is sharp, or has little loss, is the plasmon at 13.29 eV.", "Up to 8 eV, the mean ε₂ of the transitions between bands has local peaks of 32 at 0.7 eV and 8.4 at 6.3 eV. For light polarised along b, the ε₂ of the transitions between bands is already over 1 at 0.3 eV, the lowest energy that is looked at, so no onset is given. A clear window, in which it stays under 1 just above the plasmon, is looked for only where the plasmon lies under 5 eV.", "At 633 nm, by axis, ε is 0.50 + 16i along a, −2.4 + 17i along b and −0.18 + 21i along c. Depending on the polarisation, it reflects 49% along a, 54% along b and 55% along c, a contrast of 6 points.", "The absorption of a small sphere of it in water has no strong, clear peak between 0.5 and 5 eV, but rises to 53 μm² per μm³ by 5 eV. The sphere's plasmon needs ε₁ near −3.5 and a small ε₂.", "From 3.00 eV to 4.40 eV, ε₁ is negative for one polarisation and positive for another, and that is the widest of several such stretches. But to count as hyperbolic it has to be larger in size than ε₂ in both, and no such range is 0.05 eV wide. Within that stretch it comes nearest at 3.68 eV, where ε is 2.9 + 8.5i along a, 1.7 + 9.7i along b and −2.4 + 9.6i along c."]}, "run_times": {"this_property": ["r²SCAN single point with independent-particle optics (7 atoms, 432 k-points, 112 bands, k·p interpolation between the k-points): 80 s on 4 vCPUs (Intel Xeon)."]}}